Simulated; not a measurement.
{"material": "amorphous Ta₅₁Si₄₉ oxide", "family": "optical oxide films and glasses", "design": {"base": "Ta", "second": "Si", "second_percent": 49, "third": null, "third_percent": 0, "fourth": null, "fourth_percent": 0}, "nominal_atomic_percent": {"O": 69.28, "Si": 15.05, "Ta": 15.67}, "method": "One cell of this glass, which learned potentials quenched from the melt and DFT then relaxed. One cell's values scatter about the glass's. Springs kept the hot anions from pairing. So fast a quench leaves more disorder than a real glass has, and the composition may really crystallise or unmix. VASP then calculated the cells in r²SCAN+rVV10 at one k-point, without spin. A cell counts as relaxed if no force is over 0.15 eV/Å. A learned potential proposes how the ions follow a strain or a field, and directions in which it slides are pinned. That can leave one cell's modulus a fifth too high. The moduli are Voigt's averages, an upper bound. Neighbours are counted within 1.32 times the cation's usual distance to its three nearest anions, and their means are over the cations. The mean bond length averages each kind of bond's median. The formation energy is from the elements' crystals and molecules, whose runs had their own cutoff and k-meshes, with no correction. The electrons' responses are plain r²SCAN's. The spectrum is of independent electrons on a finer mesh, with the empty bands raised by HSE06's shift. Tauc's line is fitted where α is 30,000 to 200,000 per cm, and no gap is given where it ends well below the cells' lowest transitions. The index is at 633 nm, from ε∞ in a finite field, with that spectrum's dispersion.", "check_against_measurements": {"summary": "Against measurements on dense films and bulk glasses of oxides and oxynitrides, this method's mean error, and its root-mean-square error in a change, were: density 1% low and 5% (45 cases); Young's modulus 18% low and 21% (29 cases); index 1% high and 3% (34 cases); dielectric constant κ 3% low and 37% (76 cases); Tauc gap 13% low and 23% (31 cases, and 1 with no value). Over amorphous materials of all sorts, they were 1% high and 2% for 50 bond lengths, and 1% high and 13% for 53 coordination numbers. No formation energy or thermal conductivity was compared.", "properties": {"density": {"bar": "met", "least_change_taken_as_resolved": "12%"}, "Young's modulus": {"bar": "missed, with an error in a change of 21% (23% among films), against a bar of 11% and 64% for predicting no change", "least_change_taken_as_resolved": "26%"}, "refractive index": {"bar": "missed, with an error in a change of 4.1% among films, against a bar of 3.5% and 19% for predicting no change", "least_change_taken_as_resolved": "7%"}, "dielectric constant κ": {"bar": "missed, with an error in a change of 37% (45% among films), against a bar of 15% and 90% for predicting no change", "least_change_taken_as_resolved": "57%"}, "Tauc gap": {"bar": "missed, with an error in a change of 23%, against a bar of 9% and 39% for predicting no change", "least_change_taken_as_resolved": "26%"}, "mean bond length": {"bar": "missed, with an error in a change of 2.7% among films, against a bar of 2% and 22% for predicting no change", "least_change_taken_as_resolved": "4%"}, "mean coordination number": {"bar": "missed, with an error in a change of 13% (15% among films), against a bar of 10% and 69% for predicting no change", "least_change_taken_as_resolved": "17%"}}}, "atoms_in_the_cell": {"O": 72, "Si": 16, "Ta": 16}, "density_g_per_cm3": 4.76, "youngs_modulus_gpa": 71.752, "mean_coordination": 4.625, "mean_bond_length_angstrom": 1.798, "formation_energy_ev_per_atom": -2.963, "static_dielectric_constant": 7.969, "refractive_index": 1.749, "tauc_gap_ev": 5.169, "bulk_modulus_gpa": 56.313, "shear_modulus_gpa": 27.862, "electronic_dielectric_constant": 2.972, "hse06_gap_between_levels_at_gamma_ev": 5.076, "failures": [], "structure_from_the_learned_potential": {"cubic_cell_side_angstrom": 11.624, "positions_angstrom": {"O": [[9.954, 4.538, 4.639], [2.432, 4.074, 2.779], [5.849, 1.952, 10.293], [2.869, 10.021, 10.711], [0.348, 9.107, 11.026], [5.876, 6.365, 11.073], [8.226, 3.3, 10.798], [11.016, 6.976, 5.099], [10.706, 3.846, 0.827], [0.094, 6.496, 7.605], [8.479, 5.927, 9.692], [5.45, 1.788, 1.315], [8.08, 3.541, 7.833], [1.519, 6.433, 2.7], [1.352, 2.316, 4.244], [5.406, 11.374, 0.152], [7.959, 10.673, 1.622], [11.168, 5.075, 10.079], [0.894, 4.432, 5.436], [0.889, 8.809, 3.554], [5.067, 2.908, 3.743], [0.359, 8.967, 6.236], [10.462, 8.137, 9.198], [7.434, 8.833, 6.831], [1.528, 1.823, 1.555], [9.86, 8.093, 0.769], [6.283, 6.998, 8.267], [8.381, 6.601, 4.745], [3.364, 7.944, 3.779], [8.562, 5.761, 0.661], [3.459, 0.823, 3.934], [6.609, 5.333, 6.181], [3.658, 5.733, 1.259], [6.432, 4.377, 9.383], [9.439, 10.582, 11.138], [9.16, 5.985, 7.367], [5.404, 1.031, 5.713], [5.939, 6.88, 4.013], [8.422, 2.886, 1.86], [3.164, 7.465, 10.49], [5.189, 8.23, 1.425], [3.341, 1.562, 11.233], [10.184, 1.371, 0.444], [4.182, 8.87, 8.675], [7.397, 9.294, 4.335], [0.954, 2.865, 10.789], [5.467, 10.264, 2.919], [1.309, 5.087, 0.441], [9.955, 9.469, 3.22], [10.591, 2.023, 5.986], [6.939, 1.19, 3.118], [11.45, 10.596, 1.409], [1.486, 8.812, 8.784], [6.713, 1.153, 7.978], [0.947, 0.307, 11.088], [0.478, 11.378, 4.21], [9.663, 9.906, 5.7], [7.615, 11.353, 5.98], [11.18, 10.746, 9.12], [4.581, 7.861, 6.055], [6.264, 4.203, 0.986], [7.108, 4.535, 3.657], [10.017, 6.399, 2.765], [10.627, 2.22, 2.981], [2.032, 7.103, 5.953], [3.465, 2.778, 5.718], [7.763, 7.788, 2.096], [2.414, 11.06, 1.92], [3.671, 5.529, 4.928], [9.099, 1.265, 9.455], [2.318, 8.487, 1.337], [5.49, 10.507, 7.236]], "Si": [[0.035, 9.233, 9.443], [2.176, 5.287, 1.768], [9.069, 6.931, 1.593], [3.439, 7.109, 5.185], [4.948, 1.298, 11.431], [9.869, 6.107, 4.36], [4.44, 1.851, 4.78], [6.291, 0.201, 6.762], [1.746, 1.657, 11.566], [0.476, 7.336, 6.282], [2.895, 8.819, 9.605], [6.986, 5.77, 4.678], [0.172, 4.208, 11.319], [8.066, 9.836, 5.725], [2.023, 7.964, 2.842], [9.97, 2.566, 1.534]], "Ta": [[2.505, 4.031, 4.692], [1.573, 10.11, 0.486], [6.319, 8.455, 3.052], [6.62, 3.074, 2.51], [7.447, 2.41, 9.199], [7.396, 5.396, 7.95], [9.739, 9.866, 1.384], [11.126, 3.027, 4.694], [10.368, 0.341, 10.436], [1.754, 0.76, 3.147], [6.314, 11.545, 1.894], [10.269, 6.296, 8.876], [7.305, 4.883, 11.156], [4.41, 7.071, 0.226], [11.246, 9.754, 4.644], [5.602, 8.569, 7.441]]}}, "structure_relaxed_by_dft": {"cubic_cell_side_angstrom": 11.619, "positions_angstrom": {"O": [[9.986, 4.553, 4.676], [2.479, 4.047, 2.737], [5.862, 1.939, 10.326], [2.839, 10.034, 10.686], [0.345, 9.073, 11.021], [5.87, 6.372, 11.06], [8.232, 3.312, 10.792], [11.019, 7.019, 5.083], [10.695, 3.85, 0.829], [0.093, 6.487, 7.59], [8.465, 5.903, 9.671], [5.399, 1.798, 1.341], [8.097, 3.541, 7.836], [1.524, 6.41, 2.697], [1.366, 2.32, 4.226], [5.363, 11.365, 0.172], [7.882, 10.601, 1.654], [11.155, 5.069, 10.075], [0.936, 4.457, 5.376], [0.892, 8.806, 3.533], [5.042, 2.94, 3.764], [0.391, 8.972, 6.241], [10.439, 8.122, 9.187], [7.451, 8.816, 6.85], [1.501, 1.828, 1.553], [9.87, 8.075, 0.767], [6.272, 6.987, 8.279], [8.387, 6.606, 4.735], [3.366, 7.938, 3.772], [8.549, 5.749, 0.663], [3.478, 0.82, 3.912], [6.6, 5.338, 6.157], [3.678, 5.768, 1.263], [6.409, 4.36, 9.367], [9.396, 10.574, 11.154], [9.136, 5.999, 7.341], [5.433, 1.021, 5.686], [5.936, 6.899, 3.995], [8.392, 2.876, 1.844], [3.165, 7.475, 10.47], [5.232, 8.282, 1.397], [3.318, 1.57, 11.225], [10.169, 1.359, 0.475], [4.174, 8.895, 8.659], [7.408, 9.294, 4.354], [0.922, 2.85, 10.778], [5.425, 10.269, 2.983], [1.327, 5.066, 0.431], [9.954, 9.461, 3.219], [10.636, 2.027, 6.009], [6.913, 1.203, 3.126], [11.431, 10.568, 1.398], [1.468, 8.802, 8.769], [6.687, 1.165, 7.978], [0.93, 0.292, 11.093], [0.48, 11.378, 4.198], [9.68, 9.876, 5.715], [7.654, 11.354, 6.005], [11.146, 10.727, 9.13], [4.591, 7.848, 6.058], [6.235, 4.196, 0.964], [7.104, 4.555, 3.63], [10.036, 6.37, 2.76], [10.605, 2.255, 2.996], [2.045, 7.09, 5.943], [3.457, 2.744, 5.733], [7.788, 7.765, 2.123], [2.416, 11.063, 1.899], [3.7, 5.522, 4.913], [9.072, 1.246, 9.478], [2.338, 8.471, 1.325], [5.502, 10.499, 7.204]], "Si": [[0.018, 9.216, 9.441], [2.201, 5.278, 1.753], [9.079, 6.912, 1.596], [3.456, 7.1, 5.177], [4.922, 1.3, 11.444], [9.881, 6.116, 4.36], [4.444, 1.84, 4.783], [6.308, 0.205, 6.753], [1.723, 1.653, 11.561], [0.492, 7.339, 6.275], [2.881, 8.827, 9.586], [6.983, 5.789, 4.655], [0.166, 4.207, 11.313], [8.081, 9.824, 5.745], [2.024, 7.947, 2.831], [9.95, 2.578, 1.539]], "Ta": [[2.555, 4.011, 4.656], [1.557, 10.097, 0.488], [6.333, 8.484, 3.047], [6.595, 3.082, 2.502], [7.442, 2.413, 9.206], [7.385, 5.391, 7.93], [9.702, 9.843, 1.385], [11.152, 3.036, 4.705], [10.357, 0.333, 10.456], [1.759, 0.755, 3.14], [6.26, 11.534, 1.921], [10.261, 6.283, 8.856], [7.282, 4.895, 11.143], [4.413, 7.113, 0.223], [11.252, 9.743, 4.643], [5.609, 8.564, 7.447]]}}, "run_times": ["melt and quench on the learned potential PET-MAD-S 1.6 (with VASP's single points, to correct its pressure), 6 runs (101 to 104 atoms): 6,250 to 10,245 s each on 4 vCPUs (AMD EPYC).", "r²SCAN+rVV10 relaxation in VASP, 6 runs (101 to 104 atoms): 522 to 1,162 s each on 16 vCPUs (AMD EPYC).", "r²SCAN response to a field in VASP, 4 runs (101 to 104 atoms): 2,882 to 4,183 s each on 16 vCPUs (AMD EPYC).", "r²SCAN response to a field in VASP (again, by damped steps, as the Born charges had missed their sum rule), 3 runs (101 to 104 atoms): 2,751 to 4,521 s each on 16 vCPUs (AMD EPYC).", "r²SCAN+rVV10 force constants in VASP, 4 runs (101 to 104 atoms): 542 to 1,145 s each on 16 vCPUs (AMD EPYC, Intel Xeon).", "r²SCAN+rVV10 elastic constants in VASP, 6 runs (101 to 104 atoms): 835 to 1,501 s each on 16 vCPUs (AMD EPYC, Intel Xeon).", "HSE06 levels in VASP, 4 runs (101 to 104 atoms): 215 to 301 s each on 16 vCPUs (AMD EPYC, Intel Xeon).", "r²SCAN optical spectrum in VASP, 4 runs (101 to 104 atoms): 493 to 1,148 s each on 16 vCPUs (AMD EPYC, Intel Xeon)."]}